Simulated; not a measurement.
{"series": "Crystals in I4/mmm with 1 La, 2 Ni and 2 X in the primitive cell: Hall coefficients", "what_changes": "the element X, and at times its site or the structure's type", "about": "These values are gathered from the members' own records, and the series may have further members that aren't given here. A pair of members is compared in the methods that have both. The methods disagree on it if two put it in opposite orders, each by more than any stated margin, and it's otherwise too close to tell if one is within that margin. Signs are counted likewise. A percentage is null where the mean size is within the margin. Agreement between methods doesn't show that they're right.", "quantities": [{"quantity": "the mean weak-field Hall coefficient at 295 K, for equal mean free paths, in 1e-10 m³/C", "methods_and_checks": ["Plane-wave PAW DFT, on perfect crystals at zero pressure, some of which may really be disordered, or stable only at another pressure or temperature. The main method is r²SCAN. Every method takes the main one's 0 K lattice. The transport is semiclassical, and the scattering isn't calculated: all states are assumed to have equal paths. The mean is a third of the Hall tensor's trace, and is negative for electrons. Our Hall coefficients missed their lab check, which was fixed beforehand for equal paths. In 15 nonmagnetic compounds at room temperature, two of them silicides and none an aluminide, the main method's differed from the measured ones by a median 59%, with one sign wrong, and 5 of 14 elements' signs were wrong too. For equal times the compounds' differed by 57%, with no sign wrong. With the phonons' own scattering they differed by 39%, with no sign wrong, in the 14 that gave a value. Most of the measurements are of films or were read off figures, and three doubtful ones were left out. Other studies of three of our worst misses, which we looked for only afterwards, differ from those used by up to tenfold and lie nearer to ours, so these figures may overstate our errors up to twofold."], "members": [{"member": "LaNi2Si2 (I4/mmm)", "note": "In HSE06 the program warned of a possible lower state, with a gap or unpaired spins, though true metals can get that warning too. None was searched for. In r²SCAN its bands' parts of the mean Hall coefficient for equal paths nearly cancel, so unequal scattering could change even its sign.", "r²SCAN": 0.612, "PBEsol": 0.65, "LAK": 0.727, "HSE06": 0.305, "r²SCAN with spin–orbit coupling": 0.594}, {"member": "LaNi2Ge2 (I4/mmm)", "note": "In HSE06 the program warned of a possible lower state, with a gap or unpaired spins, though true metals can get that warning too. None was searched for.", "r²SCAN": 1.38, "PBEsol": 1.29, "LAK": 1.38, "HSE06": 1.07, "r²SCAN with spin–orbit coupling": 1.37}, {"member": "LaNi2Sn2 (I4/mmm)", "note": "In HSE06 the program warned of a possible lower state, with a gap or unpaired spins, though true metals can get that warning too. None was searched for.", "r²SCAN": 1.61, "PBEsol": 1.56, "LAK": 1.63, "HSE06": 1.09, "r²SCAN with spin–orbit coupling": 1.56}], "agreement": {"margin": 0.05, "all methods": {"on_each_member's_sign": {"agree": 3, "disagree": 0}, "on_each_pair's_order": {"agree": 2, "disagree": 0, "too_close_to_tell": 1}}, "PBEsol against r²SCAN": {"on_each_member's_sign": {"agree": 3, "disagree": 0}, "on_each_pair's_order": {"agree": 3, "disagree": 0}, "mean_difference": -0.034, "mean_absolute_difference_as_percent_of_the_mean_size": 4.9, "mean_absolute_difference_in_changes_between_members_as_percent_of_their_mean_size": 12.8}, "LAK against r²SCAN": {"on_each_member's_sign": {"agree": 3, "disagree": 0}, "on_each_pair's_order": {"agree": 3, "disagree": 0}, "mean_difference": 0.045, "mean_absolute_difference_as_percent_of_the_mean_size": 3.7, "mean_absolute_difference_in_changes_between_members_as_percent_of_their_mean_size": 11.5}, "HSE06 against r²SCAN": {"on_each_member's_sign": {"agree": 3, "disagree": 0}, "on_each_pair's_order": {"agree": 2, "disagree": 0, "too_close_to_tell": 1}, "mean_difference": -0.379, "mean_absolute_difference_as_percent_of_the_mean_size": 31.6, "mean_absolute_difference_in_changes_between_members_as_percent_of_their_mean_size": 21.3}, "r²SCAN with spin–orbit coupling against r²SCAN": {"on_each_member's_sign": {"agree": 3, "disagree": 0}, "on_each_pair's_order": {"agree": 3, "disagree": 0}, "mean_difference": -0.026, "mean_absolute_difference_as_percent_of_the_mean_size": 2.2, "mean_absolute_difference_in_changes_between_members_as_percent_of_their_mean_size": 4.0}}}, {"quantity": "the mean weak-field Hall coefficient at 295 K, for equal relaxation times, in 1e-10 m³/C", "methods_and_checks": ["Plane-wave PAW DFT, on perfect crystals at zero pressure, some of which may really be disordered, or stable only at another pressure or temperature. The main method is r²SCAN. Every method takes the main one's 0 K lattice. The transport is semiclassical, and the scattering isn't calculated: all states are assumed to have equal times. The mean is a third of the Hall tensor's trace, and is negative for electrons. Our Hall coefficients missed their lab check, which was fixed beforehand for equal paths. In 15 nonmagnetic compounds at room temperature, two of them silicides and none an aluminide, the main method's differed from the measured ones by a median 59%, with one sign wrong, and 5 of 14 elements' signs were wrong too. For equal times the compounds' differed by 57%, with no sign wrong. With the phonons' own scattering they differed by 39%, with no sign wrong, in the 14 that gave a value. Most of the measurements are of films or were read off figures, and three doubtful ones were left out. Other studies of three of our worst misses, which we looked for only afterwards, differ from those used by up to tenfold and lie nearer to ours, so these figures may overstate our errors up to twofold."], "members": [{"member": "LaNi2Si2 (I4/mmm)", "note": "In HSE06 the program warned of a possible lower state, with a gap or unpaired spins, though true metals can get that warning too. None was searched for. In r²SCAN its bands' parts of the mean Hall coefficient for equal paths nearly cancel, so unequal scattering could change even its sign.", "r²SCAN": 0.545, "PBEsol": 0.506, "LAK": 0.616, "HSE06": 0.66, "r²SCAN with spin–orbit coupling": 0.66}, {"member": "LaNi2Ge2 (I4/mmm)", "note": "In HSE06 the program warned of a possible lower state, with a gap or unpaired spins, though true metals can get that warning too. None was searched for.", "r²SCAN": 1.13, "PBEsol": 1.04, "LAK": 1.15, "HSE06": 1.1, "r²SCAN with spin–orbit coupling": 1.17}, {"member": "LaNi2Sn2 (I4/mmm)", "note": "In HSE06 the program warned of a possible lower state, with a gap or unpaired spins, though true metals can get that warning too. None was searched for.", "r²SCAN": 1.52, "PBEsol": 1.47, "LAK": 1.55, "HSE06": 1.39, "r²SCAN with spin–orbit coupling": 1.47}], "agreement": {"margin": 0.05, "all methods": {"on_each_member's_sign": {"agree": 3, "disagree": 0}, "on_each_pair's_order": {"agree": 3, "disagree": 0}}, "PBEsol against r²SCAN": {"on_each_member's_sign": {"agree": 3, "disagree": 0}, "on_each_pair's_order": {"agree": 3, "disagree": 0}, "mean_difference": -0.0597, "mean_absolute_difference_as_percent_of_the_mean_size": 5.6, "mean_absolute_difference_in_changes_between_members_as_percent_of_their_mean_size": 5.2}, "LAK against r²SCAN": {"on_each_member's_sign": {"agree": 3, "disagree": 0}, "on_each_pair's_order": {"agree": 3, "disagree": 0}, "mean_difference": 0.0403, "mean_absolute_difference_as_percent_of_the_mean_size": 3.8, "mean_absolute_difference_in_changes_between_members_as_percent_of_their_mean_size": 5.2}, "HSE06 against r²SCAN": {"on_each_member's_sign": {"agree": 3, "disagree": 0}, "on_each_pair's_order": {"agree": 3, "disagree": 0}, "mean_difference": -0.015, "mean_absolute_difference_as_percent_of_the_mean_size": 8.6, "mean_absolute_difference_in_changes_between_members_as_percent_of_their_mean_size": 25.1}, "r²SCAN with spin–orbit coupling against r²SCAN": {"on_each_member's_sign": {"agree": 3, "disagree": 0}, "on_each_pair's_order": {"agree": 3, "disagree": 0}, "mean_difference": 0.035, "mean_absolute_difference_as_percent_of_the_mean_size": 6.4, "mean_absolute_difference_in_changes_between_members_as_percent_of_their_mean_size": 16.9}}}, {"quantity": "the transverse magnetoresistance at 295 K, in 10 T and for a path of 10 nm, in %", "methods_and_checks": ["Plane-wave PAW DFT, on perfect crystals at zero pressure, some of which may really be disordered, or stable only at another pressure or temperature. The main method is r²SCAN. Every method takes the main one's 0 K lattice. The transport is semiclassical, and the scattering isn't calculated: all states are assumed to have equal paths. It's a mean over three axes at right angles, and has no lab check."], "members": [{"member": "LaNi2Si2 (I4/mmm)", "note": "In HSE06 the program warned of a possible lower state, with a gap or unpaired spins, though true metals can get that warning too. None was searched for.", "r²SCAN": 1.0, "PBEsol": 1.1, "LAK": 0.99, "HSE06": 0.95, "r²SCAN with spin–orbit coupling": 0.88}, {"member": "LaNi2Ge2 (I4/mmm)", "note": "In HSE06 the program warned of a possible lower state, with a gap or unpaired spins, though true metals can get that warning too. None was searched for.", "r²SCAN": 0.96, "PBEsol": 1.0, "LAK": 0.94, "HSE06": 0.97, "r²SCAN with spin–orbit coupling": 0.84}, {"member": "LaNi2Sn2 (I4/mmm)", "note": "In HSE06 the program warned of a possible lower state, with a gap or unpaired spins, though true metals can get that warning too. None was searched for.", "r²SCAN": 0.99, "PBEsol": 1.0, "LAK": 0.95, "HSE06": 1.1, "r²SCAN with spin–orbit coupling": 0.89}], "agreement": {"margin": 0.01, "all methods": {"on_each_member's_sign": {"agree": 3, "disagree": 0}, "on_each_pair's_order": {"agree": 0, "disagree": 2, "too_close_to_tell": 1}}, "PBEsol against r²SCAN": {"on_each_member's_sign": {"agree": 3, "disagree": 0}, "on_each_pair's_order": {"agree": 1, "disagree": 0, "too_close_to_tell": 2}, "mean_difference": 0.05, "mean_absolute_difference_as_percent_of_the_mean_size": 5.1, "mean_absolute_difference_in_changes_between_members_as_percent_of_their_mean_size": 225.0}, "LAK against r²SCAN": {"on_each_member's_sign": {"agree": 3, "disagree": 0}, "on_each_pair's_order": {"agree": 1, "disagree": 0, "too_close_to_tell": 2}, "mean_difference": -0.0233, "mean_absolute_difference_as_percent_of_the_mean_size": 2.4, "mean_absolute_difference_in_changes_between_members_as_percent_of_their_mean_size": 75.0}, "HSE06 against r²SCAN": {"on_each_member's_sign": {"agree": 3, "disagree": 0}, "on_each_pair's_order": {"agree": 1, "disagree": 1, "too_close_to_tell": 1}, "mean_difference": 0.0233, "mean_absolute_difference_as_percent_of_the_mean_size": 5.8, "mean_absolute_difference_in_changes_between_members_as_percent_of_their_mean_size": 400.0}, "r²SCAN with spin–orbit coupling against r²SCAN": {"on_each_member's_sign": {"agree": 3, "disagree": 0}, "on_each_pair's_order": {"agree": 2, "disagree": 0, "too_close_to_tell": 1}, "mean_difference": -0.113, "mean_absolute_difference_as_percent_of_the_mean_size": 11.5, "mean_absolute_difference_in_changes_between_members_as_percent_of_their_mean_size": 50.0}}}]}